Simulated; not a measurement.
{"formula": "SrO", "space_group": "Fm-3m", "property": "a structure, formation energy and energy above competing phases from up to four learned potentials", "method": {"name": "a look by learned potentials, starting from the crystal as relaxed in r²SCAN", "program": "UPET 0.3.1; MACE 0.3.16; ASE 3.30", "run_in": "the learned potential PET-MAD", "as_run": ["Learned potentials relaxed the crystal again, with its symmetry kept, so the structure and all values here come from their relaxations and not from DFT's. They give no moments and no gap. This is PET-MAD's structure."], "in_general": "Up to four learned potentials, and not DFT, relax the crystal, its elements and its likeliest competing phases: PET-MAD 1.6 and PET-OMATPES, which learned r²SCAN, and PET-OMat and MACE-MPA-0, which learned PBE. The first that suits it gives the values. None has dispersion or tells magnetic orders apart. For nine in ten dense, nonmagnetic crystals, volume was within 1% of r²SCAN's, and energy above competing phases within 25 meV per atom. ASE relaxes each structure, and our own scripts compare their energies. A gas is taken as a solid, with a fixed correction to r²SCAN's gas in the potentials that learned that functional."}, "notes": ["potential | learned from | space group | volume (Å³ per atom) | formation energy (eV per atom) | height above the lowest mixture (meV per atom) | height above the formula's lowest other listed structure (meV per atom)", "Fixed settings of the potentials' relaxations of a crystal and its competing phases, unless a run says otherwise: BFGS moves the atoms and the cell together, in steps of up to 0.15 Å, until the forces are under 0.003 eV/Å or ten energies in a row lie within 0.04 meV per atom. It stops after 300 steps, or fewer in a cell of over 20 atoms, and has then settled only if its energy moved by under 2 meV per atom in the last fifth of those steps."], "structure": {"cell": {"a": 5.16}, "sites": [["Sr", "4a", 0, 0, 0], ["O", "4b", 0.5, 0.5, 0.5]], "relaxed_in": "r²SCAN", "starting_structure": "a measured one from the Crystallography Open Database"}, "values": {"volume_in_a_learned_potential_at_its_own_relaxed_structure_in_Å³_per_atom": 17.22, "formation_energy_in_a_learned_potential_at_its_own_relaxed_structures_in_eV_per_atom": -2.997, "energy_above_competing_phases_in_a_learned_potential_at_its_own_relaxed_structures_in_meV_per_atom": -848}, "notes_on_the_results": {"notes": ["Learned potentials relaxed the crystal again, with its symmetry kept, so the structure and all values here come from their relaxations and not from DFT's. They give no moments and no gap. This is PET-MAD's structure.", "Relaxed SrO: space group Fm-3m, 2 atoms in the primitive cell, 17.22 Å³ per atom, 5.00 g/cm³", "{\"group\": \"Fm-3m\", \"cell\": {\"a\": 5.165}, \"sites\": [[\"Sr\", \"4a\", 0, 0, 0], [\"O\", \"4b\", 0.5, 0.5, 0.5]]}", "Neighbours: Sr has 6 O at 2.58 Å [SrO₆ octahedron]. O has 6 Sr at 2.58 Å. The shortest Sr–Sr distance is 3.65 Å.", "PET-MAD | r²SCAN | Fm-3m | 17.22 | −2.997 | −848 | −34", "PET-OMATPES | r²SCAN | Fm-3m | 17.25 | −2.968 | −832 | −37", "PET-OMat | PBE | Fm-3m | 17.60 | −2.728 | −753 | −35", "MACE-MPA-0 | PBE | Fm-3m | 17.54 | −2.682 | −776 | −29", "Each potential's energies are on its own scale. It relaxed the elements too, and the listed phases that were likeliest to compete: one compound of another formula and one other structure of this formula. In PET-MAD the energy above these competing phases is −848 meV per atom, which is the height above the mixture.", "In each potential, the lowest mixture is 88% Sr₃O₂(O₂) (structure by analogy, space group Pnma) and 12% elemental Sr (space group Fm-3m), by atoms. In each potential, the formula's lowest other listed structure is SrO (structure by analogy, space group P6_3/mmc, relaxed from Cmcm).", "Relaxing the crystal took 2 steps in PET-MAD, 2 steps in PET-OMATPES (from PET-MAD's result), 2 steps in PET-OMat and 2 steps in MACE-MPA-0."]}, "run_times": {"this_calculation": ["The learned potentials MACE-MPA-0, PET-MAD, PET-OMat and PET-OMATPES, relaxation in each, 7 runs: from 14 s (2 atoms) to 48 s (8 atoms) on 4 vCPUs (AMD EPYC), summing to 3.1 min."]}}